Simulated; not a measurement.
{"formula": "Ga3AlAs4", "space_group": "P-43m", "property": "a dopant's or impurity's charge states, levels and formation energy", "of": {"defect": "Ag on Al's site"}, "series": ["Guests on Al's site in Ga3AlAs4 (P-43m)", "Ag on Al's site in different crystals"], "results": {"r²SCAN": {"method": {"name": "r²SCAN supercell at one k-point, searched from several starting structures in PBEsol, corrected for its size, and set against HSE06's band edges, with the energies of the states that are stable or nearly so from a larger supercell of 96 atoms at four k-points", "program": "VASP 6.6.1 for the supercells and the alignment of the band edges, and our DFT code for the host's permittivities, gap in HSE06 and competing phases, with our own scripts for the search, the relaxations and the size correction", "known_error": "As it's run here, against 33 measured levels of 4d and 5d metals on a site (21 in Si or Ge), this method was 0.18 eV off on average, or 14% of the gap (35% at worst), and mostly too high, where guessing mid-gap is 26% off. Any that it didn't find in the gap (5) count as at its edge. That passed our mark. The tests of the method as it's run here weren't blind: the calculation, and our rules for which values count, were refined after results on those cases had been seen, though nothing was fitted to them. Formation energies were checked only for 8 interstitial 3d metals in Si, and were 0.43 eV (16%) from measured ones on average, and mostly too low.", "formation_energies": "They are VASP's, all raised by 0.02 eV, which is our DFT code's difference from it on single points at a charge of −1, each with its own elements. That is because VASP's PAW files here are lighter."}, "values": {"host_band_gap_in_HSE06_eV": 1.67, "stable_charges": [0, -1, -2], "transition_levels": [{"charges": "0/-1", "above_valence_band_eV": 0.45, "below_conduction_band_eV": 1.22}, {"charges": "-1/-2", "above_valence_band_eV": 0.84, "below_conduction_band_eV": 0.83}], "formation_energy_with_fermi_level_at_valence_band_top_eV": {"+1": 1.86, "0": 1.79, "-1": 2.25, "-2": 3.08}, "formation_energy_with_fermi_level_in_mid_gap_eV": 1.41, "growth_for_these_energies": {"favours_the_defect": "most", "chemical_potentials_from_elements_at_0_K_eV": {"Ag": 0.0, "Al": -1.25}, "in_equilibrium_with": ["elemental Ag", "elemental As", "solid AlAs from the Materials Project"]}, "unpaired_electrons": {"0": null, "-1": 1, "-2": 0}, "capture_of_a_carrier": {"check_of_the_relaxation_energy": {"method": "r²SCAN in VASP, on its own structures, corrected for each cell's size", "in_the_first_supercell_at_one_k_point_eV": 0.13, "in_96_atoms_with_four_k_points_eV": 0.07, "note": "With those four the defect's level is a partly filled band, which can hide a real Jahn–Teller distortion, so that cell's value may itself be too low."}, "doubt": "In r²SCAN a larger supercell with four k-points makes the relaxation energy 46% lower. With those four the defect's level is a partly filled band, which can hide a real Jahn–Teller distortion, so that cell's value may itself be too low. Neither cell's value is known to be right. This capture's own is the first cell's, so it and the distance, Huang–Rhys factor, barrier and emission that go with it can't be trusted. The zero-phonon line doesn't depend on it.", "charge_before": -2, "captures": "hole", "zero_phonon_line_eV": 0.84, "relaxation_energy_eV": 0.13, "mean_phonon_energy_meV": 16, "huang_rhys_factor": null, "classical_barrier_to_nonradiative_capture_eV": null, "emission_peak_if_radiative_eV": null, "emission_width_at_300_K_eV": null}}, "bader_charges": {"method": "Bader's partition of r²SCAN's density in our DFT code, on VASP's structures and spins, in units of e. They are usually much smaller than formal charges.", "by_the_cell's_charge": {"0": {"guest": 0.1, "atom_that_it_replaces": 2.1, "nearest_neighbours": [{"element": "As", "count": 4, "mean_charge": -0.62, "in_the_perfect_crystal": -1.1}]}, "−1": {"guest": 0.08, "atom_that_it_replaces": 2.1, "nearest_neighbours": [{"element": "As", "count": 4, "mean_charge": -0.67, "in_the_perfect_crystal": -1.1}]}, "−2": {"guest": 0.04, "atom_that_it_replaces": 2.1, "nearest_neighbours": [{"element": "As", "count": 4, "mean_charge": -0.71, "in_the_perfect_crystal": -1.1}]}}}, "second_code": {"method": "Our DFT code repeated the stable states in r²SCAN as single points on VASP's structures and spins, with its own PAW files and its own energies of the elements. It then searched each for a lower electronic state, with the spin free and the atoms held. The structures, the band edges, any change in a larger supercell and any hydrogen-like estimate are taken from the first calculation, so those aren't checked.", "levels_above_valence_band": {"(0/−1)": {"VASP_eV": 0.45, "dft_eV": 0.45, "difference_as_percent_of_the_gap": 0.1}, "(−1/−2)": {"VASP_eV": 0.84, "dft_eV": 0.83, "difference_as_percent_of_the_gap": -0.2}}, "formation_energy_from_the_elements_in_mid_gap": {"VASP_eV": 2.64, "dft_eV": 2.66, "difference_as_percent": 0.8}, "search_by_charge": {"0": "It found no state more than 0.05 eV lower.", "−1": "It found no state more than 0.05 eV lower.", "−2": "It found no state more than 0.05 eV lower."}}, "g0w0": {"method": "Our DFT code ran G₀W₀ from r²SCAN, without spin–orbit coupling, on the host's own cell, with a k-mesh of 3×3×3, and on the defect's closed shells, with the supercell's 48 sites and one k-point. A closed shell's quasiparticle gives the level with the atoms held, and our own code corrects that for the cell's size, taking its charge as a point. VASP's energy of the relaxation that follows is added where an electron leaves, and subtracted where one arrives. A level that takes several electrons at once is the mean of its steps. These levels weren't converged in the cell's size or checked against measurements, and a d or f level can depend strongly on the functional from which G₀W₀ starts.", "host's_gap_eV": 1.77, "levels": {"(−1/−2)": {"r²SCAN's_level_as_percent_of_HSE06's_gap": 50, "G₀W₀'s_level_above_its_valence_band_eV": 0.86, "as_percent_of_its_gap": 49, "steps": [{"from_charge": -2, "to_charge": -1, "G₀W₀'s_level_with_the_atoms_held_eV": 0.6, "r²SCAN's_relaxation_energy_eV": 0.13, "change_in_a_larger_supercell_eV": 0.13}]}}}}, "HSE06": {"method": {"name": "HSE06 supercell at one k-point, with the atoms relaxed from where r²SCAN left them after a search in PBEsol, and corrected for its size, with r²SCAN's changes of energy in a larger supercell of 96 atoms at four k-points", "program": "Our DFT code, after the semilocal runs in VASP 6.6.1, with our own scripts for the search, the relaxations and the size correction", "known_error": "As it's run here, against 33 measured levels of 4d and 5d metals on a site (21 in Si or Ge), this method was 0.12 eV off on average, or 10% of the gap (32% at worst), and mostly too high, where guessing mid-gap is 26% off. Any that it didn't find in the gap (6) count as at its edge. That passed our mark. The tests of the method as it's run here weren't blind: the calculation, and our rules for which values count, were refined after results on those cases had been seen, though nothing was fitted to them."}, "values": {"host_band_gap_eV": 1.67, "stable_charges": [0, -1, -2], "transition_levels": [{"charges": "0/-1", "above_valence_band_eV": 0.41, "below_conduction_band_eV": 1.26}, {"charges": "-1/-2", "above_valence_band_eV": 0.77, "below_conduction_band_eV": 0.9}], "capture_of_a_carrier": {"check_of_the_relaxation_energy": {"method": "r²SCAN in VASP, on its own structures, corrected for each cell's size", "in_the_first_supercell_at_one_k_point_eV": 0.17, "in_96_atoms_with_four_k_points_eV": 0.09, "note": "With those four the defect's level is a partly filled band, which can hide a real Jahn–Teller distortion, so that cell's value may itself be too low."}, "doubt": "In r²SCAN a larger supercell with four k-points makes the relaxation energy 47% lower. With those four the defect's level is a partly filled band, which can hide a real Jahn–Teller distortion, so that cell's value may itself be too low. Neither cell's value is known to be right. This capture's own is the first cell's, so it and the distance, Huang–Rhys factor, barrier and emission that go with it can't be trusted. The zero-phonon line doesn't depend on it.", "charge_before": -1, "captures": "electron", "zero_phonon_line_eV": 0.9, "relaxation_energy_eV": 0.16, "mean_phonon_energy_meV": 20, "huang_rhys_factor": null, "classical_barrier_to_nonradiative_capture_eV": null, "emission_peak_if_radiative_eV": null, "emission_width_at_300_K_eV": null}}}, "DD-RSH-CAM": {"method": {"name": "DD-RSH-CAM supercell at one k-point, with the atoms relaxed from where r²SCAN left them after a search in PBEsol, and corrected for its size, with r²SCAN's changes of energy in a larger supercell of 96 atoms at four k-points", "program": "Our DFT code, after the semilocal runs in VASP 6.6.1, with our own scripts for the search, the relaxations and the size correction", "known_error": "As it's run here, against 31 measured levels of 4d and 5d metals on a site (21 in Si or Ge), this method was 0.17 eV off on average, or 13% of the gap (32% at worst), and mostly too high, where guessing mid-gap is 25% off. Any that it didn't find in the gap (6) count as at its edge. That passed our mark. It gave no value for 2 more. The tests of the method as it's run here weren't blind: the calculation, and our rules for which values count, were refined after results on those cases had been seen, though nothing was fitted to them."}, "values": {"host_band_gap_eV": 1.89, "stable_charges": [0, -1, -2], "transition_levels": [{"charges": "0/-1", "above_valence_band_eV": 0.47, "below_conduction_band_eV": 1.42}, {"charges": "-1/-2", "above_valence_band_eV": 0.81, "below_conduction_band_eV": 1.08}], "capture_of_a_carrier": {"check_of_the_relaxation_energy": {"method": "r²SCAN in VASP, on its own structures, corrected for each cell's size", "in_the_first_supercell_at_one_k_point_eV": 0.17, "in_96_atoms_with_four_k_points_eV": 0.09, "note": "With those four the defect's level is a partly filled band, which can hide a real Jahn–Teller distortion, so that cell's value may itself be too low."}, "doubt": "In r²SCAN a larger supercell with four k-points makes the relaxation energy 47% lower. With those four the defect's level is a partly filled band, which can hide a real Jahn–Teller distortion, so that cell's value may itself be too low. Neither cell's value is known to be right. This capture's own is the first cell's, so it and the distance, Huang–Rhys factor, barrier and emission that go with it can't be trusted. The zero-phonon line doesn't depend on it.", "charge_before": -1, "captures": "electron", "zero_phonon_line_eV": 1.08, "relaxation_energy_eV": 0.16, "mean_phonon_energy_meV": 20, "huang_rhys_factor": null, "classical_barrier_to_nonradiative_capture_eV": null, "emission_peak_if_radiative_eV": null, "emission_width_at_300_K_eV": null}}}}, "formation_energy_from_the_elements_in_mid_gap": {"about": "The guest comes from its element at 0 K, and any atom that it replaces returns to its own, so no compound limits their chemical potentials. The Fermi level is in the middle of HSE06's gap, and each method has its own lowest charge there. The elements have r²SCAN's structures and magnetic orders in each method, but for weak moments and moves worth under 0.05 eV, and any change that r²SCAN found in a larger supercell is added in each. Unless it's noted otherwise, the r²SCAN and rev-vdW-DF2 values are VASP's, shifted by our DFT code's difference from it on single points in r²SCAN. The HSE06 value comes from the same code and supercells as its levels, with no dispersion forces. The rev-vdW-DF2 value comes from single points in VASP on r²SCAN's structures and spins, at each charge within 0.5 eV of the lowest in r²SCAN. HSE06's and rev-vdW-DF2's formation energies haven't been checked against measurements. The charge in mid-gap is −1 in r²SCAN, −2 in HSE06, −1 in rev-vdW-DF2.", "r²SCAN": {"program": "VASP, shifted towards our DFT code", "charge": -1, "energy_eV": 2.66}, "HSE06": {"program": "our DFT code", "charge": -2, "energy_eV": 2.7, "by_charge_with_fermi_level_at_valence_band_top_eV": {"0": 3.19, "−1": 3.61, "−2": 4.38}}, "rev-vdW-DF2": {"program": "VASP, shifted towards our DFT code", "charge": -1, "energy_eV": 2.48}, "agreement": {"on_the_sign": "they agree", "spread_eV": 0.22, "spread_as_percent_of_the_mean_size": 8}}, "explaining_quantities": {"about": "These are for the first supercell, and the charges that came out stable, except those whose energy is only an estimate. Each functional relaxes from the last one's structure, and stops once it's predicted to gain under 8 meV more (16 in r²SCAN, after its first step), so distances may be a few hundredths of an Å off its own minimum, or still the last one's. One k-point can split bonds that should be equal, by as much as 6% for a soft centre in a narrow gap, and so a splitting of that size doesn't show a real distortion. A guest's move off its site may be false too. Orbitals are Kohn–Sham ones at the supercell's one k-point, which misses the band edges, and count from that functional's own valence-band top with no correction for the cell's charge, so they aren't transition levels. The nearest atoms needn't all be bonded.", "host_band_edges_on_r²SCAN's_structure_with_the_mean_potentials_aligned": {"r²SCAN": {"valence_band_top_eV": 0.0, "conduction_band_bottom_eV": 1.28}, "HSE06": {"valence_band_top_eV": -0.18, "conduction_band_bottom_eV": 1.49}}, "host_static_permittivity_in_r²SCAN_principal_values": [12.6, 12.6, 12.6], "r²SCAN": {"moments_and_shares": "within VASP's atomic spheres", "nearest_atoms_of_the_replaced_atom_Å": {"As": [2.45, 2.45, 2.45, 2.45]}, "by_charge": {"0": {"is_settled": false, "nearest_atoms_Å": {"As": [2.51, 2.51, 2.58]}, "guest_off_its_site_Å": 0.08, "largest_move_of_a_host_atom_Å": 0.12, "the_cell's_moment_μB": 2, "moment_on_the_guest_μB": 0.22, "highest_filled_orbital": {"eV": -0.17, "percent_on_the_guest": 19}, "lowest_empty_orbital": {"eV": 0.13, "percent_on_the_guest": 20}}, "-1": {"nearest_atoms_Å": {"As": [2.52, 2.52, 2.53, 2.53]}, "guest_off_its_site_Å": 0.02, "largest_move_of_a_host_atom_Å": 0.11, "the_cell's_moment_μB": 1, "moment_on_the_guest_μB": 0.14, "highest_filled_orbital": {"eV": 0.02, "percent_on_the_guest": 21}, "lowest_empty_orbital": {"eV": 0.26, "percent_on_the_guest": 24}}, "-2": {"nearest_atoms_Å": {"As": [2.51, 2.51, 2.51, 2.52]}, "guest_off_its_site_Å": 0.01, "largest_move_of_a_host_atom_Å": 0.07, "the_cell's_moment_μB": 0, "highest_filled_orbital": {"eV": 0.18, "percent_on_the_guest": 26}, "lowest_empty_orbital": {"eV": 2.04, "percent_on_the_guest": 1}}}}, "HSE06": {"moments_and_shares": "Hirshfeld's and Voronoi's, in our DFT code", "nearest_atoms_of_the_replaced_atom_Å": {"As": [2.45, 2.45, 2.45, 2.45]}, "by_charge": {"0": {"no_atom_moved_in_this_functional": true, "nearest_atoms_Å": {"As": [2.51, 2.51, 2.58]}, "guest_off_its_site_Å": 0.08, "largest_move_of_a_host_atom_Å": 0.12, "the_cell's_moment_μB": 2, "moment_on_the_guest_μB": 0.3, "highest_filled_orbital": {"eV": -0.2, "percent_on_the_guest": 12}, "lowest_empty_orbital": {"eV": 0.43, "percent_on_the_guest": 14}}, "-1": {"no_atom_moved_in_this_functional": true, "nearest_atoms_Å": {"As": [2.51, 2.52, 2.53, 2.53]}, "guest_off_its_site_Å": 0.01, "largest_move_of_a_host_atom_Å": 0.12, "the_cell's_moment_μB": 1, "moment_on_the_guest_μB": 0.17, "highest_filled_orbital": {"eV": -0.04, "percent_on_the_guest": 13}, "lowest_empty_orbital": {"eV": 0.54, "percent_on_the_guest": 17}}, "-2": {"no_atom_moved_in_this_functional": true, "nearest_atoms_Å": {"As": [2.51, 2.51, 2.51, 2.52]}, "guest_off_its_site_Å": 0.01, "largest_move_of_a_host_atom_Å": 0.07, "the_cell's_moment_μB": 0, "highest_filled_orbital": {"eV": 0.09, "percent_on_the_guest": 16}, "lowest_empty_orbital": {"eV": 2.39, "percent_on_the_guest": 1}}}}, "DD-RSH-CAM": {"moments_and_shares": "Hirshfeld's and Voronoi's, in our DFT code", "nearest_atoms_of_the_replaced_atom_Å": {"As": [2.45, 2.45, 2.45, 2.45]}, "by_charge": {"0": {"nearest_atoms_Å": {"As": [2.51, 2.52, 2.59, 2.59]}, "guest_off_its_site_Å": 0.07, "largest_move_of_a_host_atom_Å": 0.14, "the_cell's_moment_μB": 2, "moment_on_the_guest_μB": 0.27, "highest_filled_orbital": {"eV": -0.19, "percent_on_the_guest": 12}, "lowest_empty_orbital": {"eV": 0.54, "percent_on_the_guest": 13}}, "-1": {"nearest_atoms_Å": {"As": [2.53, 2.53, 2.53, 2.54]}, "guest_off_its_site_Å": 0.01, "largest_move_of_a_host_atom_Å": 0.12, "the_cell's_moment_μB": 1, "moment_on_the_guest_μB": 0.16, "highest_filled_orbital": {"eV": -0.01, "percent_on_the_guest": 12}, "lowest_empty_orbital": {"eV": 0.62, "percent_on_the_guest": 15}}, "-2": {"nearest_atoms_Å": {"As": [2.52, 2.52, 2.52, 2.52]}, "guest_off_its_site_Å": 0.01, "largest_move_of_a_host_atom_Å": 0.08, "the_cell's_moment_μB": 0, "highest_filled_orbital": {"eV": 0.08, "percent_on_the_guest": 14}, "lowest_empty_orbital": {"eV": 2.43, "percent_on_the_guest": 1}}}}}, "structure": {"host": {"relaxed_in": "r²SCAN", "relaxed_by": "our DFT code", "cell": {"a": 5.671}, "sites": [["Ga", "3c", 0, 0.5, 0.5], ["Al", "1a", 0, 0, 0], ["As", "4e", 0.2498, 0.2498, 0.2498]], "starting_structure": "an ordered model of a disordered alloy, made by putting other elements into a structure from the Materials Project or the Crystallography Open Database and relaxing it with the learned potential PET-OMat"}, "defect_in_r²SCAN": {"supercell_vectors_Å": [[-5.671, -5.671, 5.671], [-5.671, 5.671, 5.671], [-5.671, 0.0, -11.342]], "the_16_nearest_atoms_from_the_guest_by_charge_Å": {"0, not settled": [["As", 1.52, -1.34, -1.48], ["As", -1.52, -1.34, 1.49], ["As", -1.49, 1.53, -1.44], ["As", 1.48, 1.53, 1.45], ["Ga", 0.02, -2.74, -2.82], ["Ga", -0.01, -2.74, 2.82], ["Ga", -2.85, -2.75, 0.02], ["Ga", 2.85, -2.76, -0.02], ["Ga", 2.86, 0.06, 2.84], ["Ga", -2.86, 0.06, -2.84], ["Ga", 0.01, 2.89, -2.82], ["Ga", -0.01, 2.9, 2.82], ["Ga", 2.88, 0.06, -2.87], ["Ga", -2.89, 0.06, 2.88], ["Ga", 2.86, 2.92, -0.02], ["Ga", -2.86, 2.92, 0.01]], "-1": [["As", 1.49, -1.39, -1.48], ["As", -1.49, -1.39, 1.49], ["As", 1.48, 1.4, 1.5], ["As", -1.49, 1.4, -1.49], ["Ga", -2.83, -2.8, 0.03], ["Ga", 2.82, 2.81, 0.03], ["Ga", 2.84, -2.8, -0.03], ["Ga", 0.03, -2.8, -2.84], ["Ga", -0.02, -2.8, 2.83], ["Ga", -0.03, 2.81, -2.83], ["Ga", -2.83, 2.81, -0.03], ["Ga", 0.03, 2.82, 2.83], ["Ga", -2.88, 0.03, -2.89], ["Ga", 2.88, 0.03, 2.89], ["Ga", -2.89, -0.02, 2.87], ["Ga", 2.89, -0.03, -2.87]], "-2": [["As", 1.44, -1.46, -1.45], ["As", -1.45, -1.46, 1.44], ["As", 1.45, 1.45, 1.45], ["As", -1.45, 1.45, -1.46], ["Ga", -2.84, -0.06, 2.82], ["Ga", 2.83, -0.06, -2.82], ["Ga", 2.82, 0.05, 2.84], ["Ga", -2.83, 2.84, -0.06], ["Ga", 2.83, 2.84, 0.05], ["Ga", 0.04, 2.84, 2.83], ["Ga", -2.83, 0.05, -2.84], ["Ga", -0.04, 2.84, -2.83], ["Ga", 2.84, -2.85, -0.06], ["Ga", -2.84, -2.85, 0.06], ["Ga", -0.06, -2.85, 2.84], ["Ga", 0.06, -2.85, -2.85]]}}}, "notes": {"on all the methods": ["Charges from +4 to −4 were calculated, in a supercell of 48 atoms whose images lie 9.8 Å apart. There, at one mean-value k-point, away from Γ, VASP relaxed 59 defect structures with PBEsol, and then, with r²SCAN, the best at each charge that the defect held. A relaxation stops, often at its first step in the second functional, once it is predicted to gain under 4 meV more in the first or 8 meV in the second (16 after its first step), and that gain is counted. One that runs out of steps may have up to 50 meV left. The size correction (after Kumagai and Oba) uses a static permittivity of 12.6. Of the structures in PBEsol, 32 began from random distortions, at charges of +1, 0, −1 and −2. Where PBEsol left other forms near the best there, the lowest few were relaxed in r²SCAN too. That stage found no clearly lower state that is counted.", "Only the nearest neighbours are listed, so longer bonds may be left out.", "Every value leaves out spin–orbit coupling, which in r²SCAN narrows the host's gap by 0.10 eV (8%).", "The host was relaxed with its symmetry kept. On a coarser k-mesh that both codes took, VASP's gap with the supercell's PAW files differs from our DFT code's in HSE06 by −0.017 eV (−1.0%), and in DD-RSH-CAM by −0.084 eV (−4.5%). The conduction-band bottom is set by our DFT code's gap, so depths below it from VASP's cells would change by as much against VASP's own.", "DD-RSH-CAM's share of exact exchange comes from the electronic permittivity in r²SCAN, and wasn't made self-consistent. Fitted to the screening in the random-phase approximation on r²SCAN's bands, its inverse range is 1.20 Å⁻¹.", "The search can still miss a lower structure. In 91 settled defects of a random sample, twelve further random starting structures at each charge that they held lowered the least energy at some Fermi level by over 0.1 eV in 11, in r²SCAN's first supercell. The median of those falls was 0.4 eV (17% of the gap), and the largest 1.9 eV. Counting unstable charges too, 27 of 424 states fell by over 0.1 eV. This record's values include no such further random structures.", "To scale any error here, 0.1 eV is 6% of this crystal's gap in HSE06. The tests and other runs of ours that the methods' notes cite mostly used earlier builds of the programs."], "on r²SCAN": ["Aligned by the mean electrostatic potential, HSE06's valence-band top lies 0.18 eV below r²SCAN's, and its conduction-band bottom 0.21 eV above r²SCAN's, whose gap is 1.28 eV with the supercell's settings. Unless it is said below, a deep level stays put while those edges move, so its depth changes by that edge's shift.", "With r²SCAN, VASP also relaxed the states that are stable or nearly so in a larger supercell, of 96 atoms whose images lie 13.9 Å apart, and corrected them likewise. That changed their energies by −0.20 eV at 0, −0.09 eV at −1, −0.01 eV at −1 with the hole trapped and +0.04 eV at −2. In that cell they and the perfect crystal were last relaxed with four k-points in place of one, which by itself changed their energies by up to 0.07 eV, except that a state with a trapped or a widely spread carrier kept one, and takes that change from a state without it. One more state was run in that cell, but at a charge of +1, a carrier that was held in the first cell didn't stay localised there by our test, which can be too strict, so its energy is less sure. The results include those changes, while the structures and the relaxation that follows a capture are the first cell's. Any other charge takes the change of the nearest one that was repeated without a trapped carrier. Counting from the valence-band top, the first cell alone gave (0/−1) unsettled at 0.30 eV; (−1/−2) at 0.75 eV. A still larger cell might move (0/−1) by up to as much again, either way.", "No positive state was found to be stable in the gap (though the crossing (+1/0) lies only 0.07 eV inside the valence band).", "At a charge of −2, it has 4 As at 2.51 Å, where Al had 4 As at 2.45 Å. At a charge of −1, with one unpaired electron and 68% of the atoms' spin on one Ag and four As, it has 4 As at 2.52 Å, where Al had 4 As at 2.45 Å. At a charge of 0, with two unpaired electrons and 61% of the atoms' spin on one Ag and three As, it has 4 As at 2.51 to 2.58 Å, where Al had 4 As at 2.45 Å.", "These energies put the crystal 3 meV per atom above its competing phases of other formulas, which is within the functional's error, so it is taken as level with them, which narrows the chemical potentials' range or fixes them.", "At a charge of −2 the defect can capture a hole from the valence-band top, which frees 0.84 eV. The atoms then move, by 2.7 amu^½ Å in mass-weighted distance, and give 0.13 eV to phonons. Of that relaxation, 0.03 eV is the correction for the cell's size, mostly for the ions' polarisation beyond it. The motion and its forces are only those within the cell. By the forces that set off that motion, the phonons' mean energy is 16 meV. Any error in HSE06's gap passes into these energies. This isn't the light of a transition within Ag's own d or f shells, which wasn't calculated. In our tests of an earlier version of this method in GaN, emission peaks were 0.15 to 0.9 eV too low, or 4 to 26% of its gap. In r²SCAN a larger supercell with four k-points makes the relaxation energy 46% lower. With those four the defect's level is a partly filled band, which can hide a real Jahn–Teller distortion, so that cell's value may itself be too low. Neither cell's value is known to be right. This capture's own is the first cell's, so it and the distance, Huang–Rhys factor, barrier and emission that go with it can't be trusted. The zero-phonon line doesn't depend on it.", "Where Ag has a partly filled d or f shell, its levels are less sure, since r²SCAN misplaces such a shell. The spin isn't settled, since in the first supercell, with no unpaired electrons the charge of 0 lies only about 0.03 eV higher than with two.", "These numbers aren't settled, and are only for information. With the Fermi level at the valence-band top, the formation energy came out at 4.42 eV at a charge of +4.", "With the Fermi level at the valence-band top, the formation energy is 3.57 eV at a charge of +3. By these runs that charge is never stable, and in a larger cell the defect may not keep it.", "With the Fermi level less than 0.13 eV below the conduction-band bottom its energy is below zero, so it would form until it had pushed the Fermi level back.", "At a charge of +2, where it isn't stable, the last carriers may be the band's own, which only so small a cell holds near the defect.", "The chemical potentials rest on energies at 0 K in r²SCAN, by our DFT code, of the elements, the host and any competing phases, each relaxed within its symmetry and searched for lower magnetic states in small cells. Those phases were picked from lists of known and predicted crystals by earlier calculations and learned potentials' estimates, so one may have been missed. Unmeasured cells that seem to be only the host with a little of the guest weren't counted."], "on HSE06": ["Our DFT code then relaxed the perfect cell and ten of the defect's structures in HSE06, on the same lattice. The perfect cell's atoms hardly moved. The valence-band top and the gap of 1.67 eV are HSE06's by our DFT code for the crystal's own cell, whose atoms were relaxed likewise, but on a k-mesh and with its symmetry kept. That hardly changed the gap.", "At each structure's end our DFT code searched for a lower electronic state, with the net spin free. The atoms were held in that search, so it can miss a state that is lower only once they have moved. For the states that count it found none more than 0.03 eV lower.", "With r²SCAN, VASP also relaxed the states that are stable or nearly so in a larger supercell, of 96 atoms whose images lie 13.9 Å apart, and corrected them likewise. That changed their energies by −0.20 eV at 0, −0.09 eV at −1 and +0.04 eV at −2. In that cell they and the perfect crystal were last relaxed with four k-points in place of one, which by itself changed their energies by up to 0.07 eV, except that a state with a trapped or a widely spread carrier kept one, and takes that change from a state without it. One more state was run in that cell, but at a charge of +1, a carrier that was held in the first cell didn't stay localised there by our test, which can be too strict, so its energy is less sure. HSE06 wasn't run in that cell, and its energies at those charges are given the same changes. A still larger cell might move a level by up to as much again, either way. Any other charge takes the change of the nearest one that was repeated without a trapped carrier. Where its own hole is spread and not trapped, that state takes the change of the one without it.", "As the Fermi level rises through the gap, the defect's charge goes from 0 to −1, then −2. (0/−1) lies 0.41 eV above the valence-band top and 1.26 eV below the conduction-band bottom. (−1/−2) lies 0.77 eV above the valence-band top and 0.90 eV below the conduction-band bottom. No positive state was found to be stable in the gap (though the crossing (+1/0) lies only 0.10 eV inside the valence band).", "Counting from the valence-band top, the study from r²SCAN's energies, in the same gap, has (0/−1) at 0.45 eV; (−1/−2) at 0.84 eV.", "At a charge of −2, it has 4 As at 2.51 Å, where Al had 4 As at 2.45 Å. At a charge of −1, with one unpaired electron and 64% of the atoms' spin on one Ag and four As, it has 4 As at 2.52 Å, where Al had 4 As at 2.45 Å. At a charge of 0, with two unpaired electrons and 57% of the atoms' spin on three As and one Ag, it has 4 As at 2.51 to 2.58 Å, where Al had 4 As at 2.45 Å.", "The defect's own relaxation in HSE06 gained 0.02 eV at +4, 0.02 eV at +3, 0.03 eV at +2, 0.00 eV at +1, 0.00 eV at 0, 0.00 eV at −1 and 0.00 eV at −2.", "At a charge of −1 the defect can capture an electron from the conduction-band bottom, which frees 0.90 eV. The atoms then move, by 2.7 amu^½ Å in mass-weighted distance, and give 0.16 eV to phonons. Of that relaxation, 0.04 eV is the correction for the cell's size, mostly for the ions' polarisation beyond it. The motion and its forces are only those within the cell. By the forces that set off that motion, the phonons' mean energy is 20 meV. Any error in HSE06's gap passes into these energies. This isn't the light of a transition within Ag's own d or f shells, which wasn't calculated. This hybrid's light, as it's calculated here, wasn't checked against measurement. In r²SCAN a larger supercell with four k-points makes the relaxation energy 47% lower. With those four the defect's level is a partly filled band, which can hide a real Jahn–Teller distortion, so that cell's value may itself be too low. Neither cell's value is known to be right. This capture's own is the first cell's, so it and the distance, Huang–Rhys factor, barrier and emission that go with it can't be trusted. The zero-phonon line doesn't depend on it.", "Where Ag has a partly filled d or f shell, its levels are less sure, since its starting structures and spins come from semilocal functionals, and a hybrid too can misplace such a shell.", "The search can miss holes that are trapped on separate anions, and the hybrid was given a further start for them only where its notes say so, on one choice of atoms. So a state with several holes may lie lower than any here, by some tenths of an eV or more, which would move or add levels on the valence band's side."], "on DD-RSH-CAM": ["Our DFT code then relaxed the perfect cell and ten of the defect's structures in DD-RSH-CAM, on the same lattice. The perfect cell's atoms moved by up to 0.01 Å, which gained 0.01 eV, and the defect's structures were given the same moves beforehand. The valence-band top and the gap of 1.89 eV are DD-RSH-CAM's by our DFT code for the crystal's own cell, whose atoms were relaxed likewise, but on a k-mesh and with its symmetry kept. That widened the gap by 0.01 eV. DD-RSH-CAM's share of exact exchange falls from 100% at short range to 9% at long range, which is the inverse of the crystal's electronic permittivity, and is half way between at 0.4 Å.", "At each structure's end our DFT code searched for a lower electronic state, with the net spin free. The atoms were held in that search, so it can miss a state that is lower only once they have moved. For the states that count it found none more than 0.03 eV lower.", "With r²SCAN, VASP also relaxed the states that are stable or nearly so in a larger supercell, of 96 atoms whose images lie 13.9 Å apart, and corrected them likewise. That changed their energies by −0.20 eV at 0, −0.09 eV at −1 and +0.04 eV at −2. In that cell they and the perfect crystal were last relaxed with four k-points in place of one, which by itself changed their energies by up to 0.07 eV, except that a state with a trapped or a widely spread carrier kept one, and takes that change from a state without it. One more state was run in that cell, but at a charge of +1, a carrier that was held in the first cell didn't stay localised there by our test, which can be too strict, so its energy is less sure. DD-RSH-CAM wasn't run in that cell, and its energies at those charges are given the same changes. A still larger cell might move a level by up to as much again, either way. Any other charge takes the change of the nearest one that was repeated without a trapped carrier. Where its own hole is spread and not trapped, that state takes the change of the one without it.", "As the Fermi level rises through the gap, the defect's charge goes from 0 to −1, then −2. (0/−1) lies 0.47 eV above the valence-band top and 1.42 eV below the conduction-band bottom. (−1/−2) lies 0.81 eV above the valence-band top and 1.08 eV below the conduction-band bottom. No positive state was found to be stable in the gap (though the crossing (+1/0) lies only 0.04 eV inside the valence band).", "Counting from the valence-band top, the study from r²SCAN's energies, in HSE06's gap of 1.7 eV, has (0/−1) at 0.45 eV; (−1/−2) at 0.84 eV. That puts (0/−1) 1.22 eV and (−1/−2) 0.83 eV below HSE06's conduction-band bottom.", "At a charge of −2, it has 4 As at 2.52 Å, where Al had 4 As at 2.45 Å. At a charge of −1, with one unpaired electron and 64% of the atoms' spin on one Ag and four As, it has 4 As at 2.53 Å, where Al had 4 As at 2.45 Å. At a charge of 0, with two unpaired electrons and 57% of the atoms' spin on three As and one Ag, it has 4 As at 2.51 to 2.59 Å, where Al had 4 As at 2.45 Å.", "The defect's own relaxation in DD-RSH-CAM gained 0.04 eV at +4, 0.03 eV at +3, 0.05 eV at +2, 0.01 eV at +1, 0.01 eV at 0, 0.01 eV at −1 and 0.01 eV at −2.", "At a charge of −1 the defect can capture an electron from the conduction-band bottom, which frees 1.08 eV. The atoms then move, by 2.9 amu^½ Å in mass-weighted distance, and give 0.16 eV to phonons. Of that relaxation, 0.04 eV is the correction for the cell's size, mostly for the ions' polarisation beyond it. The motion and its forces are only those within the cell. By the forces that set off that motion, the phonons' mean energy is 20 meV. Any error in DD-RSH-CAM's gap passes into these energies. This isn't the light of a transition within Ag's own d or f shells, which wasn't calculated. This hybrid's light, as it's calculated here, wasn't checked against measurement. In r²SCAN a larger supercell with four k-points makes the relaxation energy 47% lower. With those four the defect's level is a partly filled band, which can hide a real Jahn–Teller distortion, so that cell's value may itself be too low. Neither cell's value is known to be right. This capture's own is the first cell's, so it and the distance, Huang–Rhys factor, barrier and emission that go with it can't be trusted. The zero-phonon line doesn't depend on it.", "Where Ag has a partly filled d or f shell, its levels are less sure, since its starting structures and spins come from semilocal functionals, and a hybrid too can misplace such a shell.", "The search can miss holes that are trapped on separate anions, and the hybrid was given a further start for them only where its notes say so, on one choice of atoms. So a state with several holes may lie lower than any here, by some tenths of an eV or more, which would move or add levels on the valence band's side."]}, "run_times": ["HSE06 single point, with a search for lower states, in our DFT code, 2 runs (48 atoms): 70 to 146 s each on 8 vCPUs (AMD EPYC).", "HSE06 relaxation, with a search for lower states, in our DFT code, 11 runs (48 atoms): 74 to 2,425 s each on 8 vCPUs (AMD EPYC, Intel Xeon).", "HSE06 band edges of the host in our DFT code, 2 runs (8 atoms): 8 to 12 s each on 16 vCPUs (AMD EPYC).", "HSE06 relaxation of the host's own cell in our DFT code (8 atoms): 14 s on 8 vCPUs (AMD EPYC).", "DD-RSH-CAM single point, with a search for lower states, in our DFT code, 2 runs (48 atoms): 97 to 524 s each on 8 vCPUs (AMD EPYC, Intel Xeon).", "DD-RSH-CAM relaxation, with a search for lower states, in our DFT code, 11 runs (48 atoms): 177 to 1,621 s each on 8 vCPUs (AMD EPYC, Intel Xeon).", "DD-RSH-CAM band edges of the host in our DFT code, 2 runs (8 atoms): 10 to 13 s each on 16 vCPUs (AMD EPYC).", "DD-RSH-CAM relaxation of the host's own cell in our DFT code (8 atoms): 29 s on 8 vCPUs (Intel Xeon).", "HSE06 single point of a reference in our DFT code, 2 runs (1 atoms): 9 s each on 8 vCPUs (AMD EPYC).", "r²SCAN single point, with a search for lower states, in our DFT code, 4 runs (48 atoms): 66 to 143 s each on 8 vCPUs (AMD EPYC, Intel Xeon).", "r²SCAN single point of a reference in our DFT code, 2 runs (1 atoms): 3 to 5 s each on 8 vCPUs (AMD EPYC).", "G₀W₀ of the host in our DFT code (8 atoms): 11 s on 16 vCPUs (AMD EPYC).", "G₀W₀ of a doped supercell in our DFT code (48 atoms): 143 s on 16 vCPUs (Intel Xeon)."]}